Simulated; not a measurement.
{"formula": "Pd8Pt2In", "space_group": "C2/m", "property": "orbital make-up of the electronic states", "method": {"name": "r²SCAN, with Löwdin's projections of the states", "program": "our DFT code", "known_error": "In our tests on 61 crystals, our DFT code and VASP agreed within 0.05 eV on a centre and 1 point on a share nine times in ten, but another choice of orbitals often changes a share by 10 to 60% of itself, and typically moves a centre by 0.1 eV, or by 0.3 for an early metal's d and 0.7 for a metal's p."}, "notes": ["Our DFT code projects the states on free atoms' orbitals, made orthogonal by Löwdin's method, and our own script averages over energy, so counts and shares are approximate.", "A shell's centre is the mean energy of the middle 80% of its filled states, over all its element's atoms, and its marks are the means around their 10% and 90% points. Its count includes its share of the bonds, so a formally empty shell has one too.", "Energies are from the Fermi level, and states are counted down to −12 eV, or −17 for In 5s and In 5p. A shell may have gaps between its marks, so its centre is a mean and needn't be a level. Weight in a distant band can pull a mark far out, and the centre too.", "Densities of states are of both spins, and are converged to about 5%, except beside narrow peaks and in dips. Those at the Fermi level are averaged over about 0.1 eV, so beside a steep edge they take in its tail.", "The rest of the states lies in shells that aren't named, such as most elements' outer s, or in no orbital, as between the atoms. Most metals' empty p shells aren't projected on, so their neighbours' counts and shares take in part of that weight.", "These states are calculated without spin–orbit coupling, which would split In 5p and Pt 5d."], "structure": {"cell": {"a": 14.236, "b": 3.948, "c": 6.203, "beta": 104.89}, "sites": [["Pd", "4i", 0.0913, 0, 0.454], ["Pd", "4i", 0.1832, 0, 0.9085], ["Pd", "4i", 0.3632, 0, 0.8181], ["Pd", "4i", 0.4539, 0, 0.274], ["Pt", "4i", 0.274, 0, 0.3674], ["In", "2a", 0, 0, 0]], "relaxed_in": "r²SCAN", "starting_structure": "a calculated one from the Alexandria database"}, "values": {"filled_shells": {"Pd 4d": {"electrons_per_atom": 9.3, "centre_eV": -2.55, "lower_mark_eV": -4.7, "upper_mark_eV": -0.6}, "Pt 5d": {"electrons_per_atom": 9.0, "centre_eV": -2.91, "lower_mark_eV": -5.1, "upper_mark_eV": -0.4}, "In 5s": {"electrons_per_atom": 1.1, "centre_eV": -6.42, "lower_mark_eV": -7.9, "upper_mark_eV": -2.0}, "In 5p": {"electrons_per_atom": 1.9, "centre_eV": -3.7, "lower_mark_eV": -5.6, "upper_mark_eV": -1.2}}, "states_at_the_fermi_level_per_eV_per_atom": 1.3, "mean_states_per_eV_per_atom_in_ranges_from_the_fermi_level": {"−1.5 to 0 eV": 1.63, "−0.3 to 0 eV": 1.72, "0 to 0.3 eV": 0.83, "0 to 1.5 eV": 0.41}, "shares_at_the_fermi_level_percent": {"Pd 4d": 69, "Pt 5d": 25, "In 5p": 1, "In 5s": 1, "the rest": 4}, "states_at_the_fermi_level_per_eV_per_atom_of_its_element": {"Pd 4d": 1.23, "Pt 5d": 1.78, "In 5s": 0.074, "In 5p": 0.16}}, "ground_state": {"method": "r²SCAN", "program": "our DFT code", "energy_above_hull_meV_per_atom": 5, "magnetic_order": "none"}, "notes_on_the_results": {"notes": ["Within 1.5 eV of the Fermi level the density of states, per eV and atom and averaged over about 0.1 eV, is highest (1.77) at −1.35 eV. Within 1.5 eV of the Fermi level it is lowest (0.25) at +1.00 eV."]}, "run_times": {"this_property": ["Our DFT code, r²SCAN single point with density of states (11 atoms, 486 k-points, 3,179-point k-mesh for the density of states): 78 s on 16 vCPUs (AMD EPYC)."]}}